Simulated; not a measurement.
{"property": "core-level binding energies and their shifts (XPS)", "surface": "hydroxylated wurtzite ZnO(0001), with 5.6 bridging OH per nm²", "species": "EtSH (ethanethiol), after a reaction on the surface. It is split into C2H5S (bonded to the surface's Zn) and H (bonded to the surface's O). Within the adsorbate 1 S–H bond opened. Within the slab 5 Zn–O bonds opened and 2 Zn–O bonds formed.", "structure_from": "r²SCAN+rVV10 in our DFT code relaxed it, after a search with a learned potential. That search was for the whole adsorbate and met this product on the way, so other products may lie lower, and the barrier to it wasn't calculated. In that functional it lies at -1.95 eV from the clean slab and the free adsorbate.", "series": ["Core levels of the products of the adsorption of ethyl compounds, EtX, on hydroxylated wurtzite ZnO(0001), with 5.6 bridging OH per nm², changing the head group X", "Core levels of the products of the adsorption of EtSH on hydroxylated (0001) faces of semiconductors, changing the compound", "Core levels of the products of the adsorption of EtSH on hydroxylated crystalline oxides, changing the oxide"], "slab": "The slab was cut from the bulk crystal, with 4 bilayers, of which the lowest 2 are held. It has one OH for every two top Zn, at places that were sought with the learned potential PET-MAD and ranked in r²SCAN+rVV10. Its back has H on half of the O, which fills its bands. Here its cell has 18 H, 54 O, 48 Zn, 2 C and S in all, on 1.08 nm², which makes 0.92 of the added species per nm². The slab is undoped, so the field of the crystal's spontaneous polarisation isn't screened by carriers.", "definition": "A binding energy is the energy that takes one electron out of that atom's core shell, with the other electrons relaxed and the nuclei held, as in the main line of an X-ray photoelectron spectrum (XPS). It counts from the clean face's vacuum level, with the substrate's own lines held where they are on the clean face, as spectra are aligned in practice. A measured spectrum counts from the sample's Fermi level, and so lies several eV lower, so it's the distances between the lines here, the substrate's included, that compare with one. A shift is this line less the other, so that a positive one is a higher binding energy. Its initial-state part is the change in the depth of the shell's Kohn–Sham level without a hole, and its final-state part is the rest, which is negative where the hole is better screened. Satellites, multiplets and vibrations are left out.", "method": "Plane-wave PAW DFT in VASP 6.6.1, in r²SCAN, HSE06 and PBEsol, all on that one structure, with a cutoff of 450 eV, real-space projectors, Gaussian smearing of 0.05 eV, the Γ point, and the Coulomb kernel cut off across the vacuum. The PAW files are H, O, Zn, C and S_GW. Each energy is the difference of two self-consistent total energies, with and without the hole (ΔSCF). The hole is spherical and has no spin, and the rest of the core is frozen. The runs have no spin. The electron leaves the slab. Our own classical correction turns the thin slab, with a hole in every cell, into a thick solid with one hole. It treats the hole as a charge in a layered dielectric (after Komsa and Pasquarello, Phys. Rev. Lett. 110, 095505, 2013), whose permittivity is the slab's own answer to a field in r²SCAN. With a hole the bands' fillings are held, with few or no empty bands, so VASP's warnings of too few bands and of their order are expected. The energy is minimised until a step gains under 3 meV, or for at most 16 steps (twice, if those still gain over 30), in PBEsol from the ground state's orbitals, and then in each other functional from the last one's. That aims at the state which grows out of the ground state, though where the hole pulls an empty level down, electrons can drift into it. Charges are Bader's, from critic2, and count the hole's own. They're only a rough guide to a shift, since a hole makes its atom's basin swell, and the border between two atoms of one element moves easily. So a species' gain of Bader electrons overstates what the hole draws from the slab, most of all where its atom is bonded to the surface. A bond here is a distance within about 0.4 Å of the sum of two covalent radii.", "scale": "The calculation gives only differences, so each functional is made to match one measured line of each element, which no shift depends on: S 2p3/2 at 170.2 eV in H2S gas (as given by Jolly, 1980); C 1s at 290.84 eV in CH4 gas (as given by Wang and Chong, 2025); Zn 2p3/2 at 1021.8 eV from the Fermi level in zinc (as given by the X-Ray Data Booklet), with HSE06 made to match r²SCAN on ZnMe2 gas instead; O 1s at 539.9 eV in H2O gas (as given by Ozaki et al., 2016). ", "known_errors": "Our lab check was on OH, water and small molecules on oxides, half of them on TiO₂. r²SCAN missed 14 measured shifts between two lines of one element in one sample by 0.30 eV on average, or 11% of their mean size (HSE06 by 0.31 eV and PBEsol by 0.29 eV), and by 1.1 at most, and had the right sign in 14 of the 14 of 0.2 eV or more. It missed 4 distances between lines of unlike elements by 0.34 eV on average, or 0.16% (HSE06 by 0.26 eV and PBEsol by 0.53 eV), and by 0.5 at most. That met our own marks. It had no case like this one, with such a species on this sort of substrate, so these values' errors may be larger. The scale of Zn is set in a metallic crystal, and carries over to other materials less well. On such scales r²SCAN's binding energies of gases were off from measurements by -0.1 to +0.1 eV for Sn, -1.2 to -0.3 eV for Ti, -1.1 to -0.3 eV for Cr, +0.3 to +0.4 eV for Fe and +0.2 to +0.9 eV for Co (at most 0.3%), and no other element was tested. A distance between such a line and another element's has that error too, and shifts between like compounds should be surer. On the molecules by which we chose the PAW files, r²SCAN's shifts differed on average from those of all-electron PySCF, whose whole core relaxes, by 0.29 eV for S (6%; 6 molecules; 0.05 eV in the final-state part alone), 0.05 eV for C (1%; 10 molecules; 0.03 eV in the final-state part alone), 0.14 eV for Zn (6%; 3 molecules; 0.29 eV in the final-state part alone) and 0.03 eV for O (2%; 8 molecules; 0.05 eV in the final-state part alone). In tests on a few insulators and semiconductors, a line moved by 0.03 eV on average and 0.16 at most with the holes twice as far apart, at the same coverage (21 holes, in PBEsol); by 0.03 eV on average and 0.10 at most with a thicker slab (9 holes, in PBEsol); by 0.01 eV on average and 0.08 at most with a finer k-mesh (15 holes, in PBEsol); by 0.03 eV on average and 0.13 at most with a cutoff of 600 eV and exact projectors (9 holes, in r²SCAN). Between our thin slabs of one compound, the distance of the substrate's own lines from each other varies by up to about 0.4 eV (0.7 in SrTiO₃). No shift of a surface species from a free molecule was checked against measurements, and such a one also has the error of the face's vacuum level. The lines are for this coverage, and include the field of the species in the other cells. In three PBEsol tests outside metals, a quarter of the coverage moved a line by 0.14 to 0.37 eV, or 14 to 27% of the species' change to the vacuum level. A line also depends on its structure: bonds 0.02 Å shorter moved one molecule's Hf 4f by 0.22 eV.", "not_calculated": "The lines of 2 further sorts of atom in or beside the species.", "substrate": {"about": "Its own lines are of a hole on one atom near the clean slab's middle, which is only 5 Å under its outermost atoms, moved by their initial-state shifts to the mean of that element's atoms there.", "doubt": "This polar slab has a field of its own, which tilted the inner levels by about 0.14 eV a bilayer in a PBEsol test of one ending. That lowers the top's lines against the substrate's own by roughly 0.2 eV, which isn't taken out, and can be most of a shift.", "binding_energy_eV": {"Zn 2p3/2": {"r²SCAN": 1024.07, "HSE06": 1024.06, "PBEsol": 1024.09}, "O 1s": {"r²SCAN": 533.28, "HSE06": 533.11, "PBEsol": 533.52}}, "standard_deviation_of_those_atoms'_levels_in_r²SCAN_eV": {"Zn": 0.13, "O": 0.07}, "electronic_permittivity_in_the_slab's_middle_in_r²SCAN": 4.5, "change_of_the_vacuum_level_from_the_clean_face's_in_r²SCAN_eV": 0.68}, "lines": [{"line": "S 2p3/2", "atom": "S1", "which_is": "S in C2H5S, bonded to C, and to Zn of the surface", "atoms_like_it_with_itself": 1, "bond_lengths_ang": {"C": [1.83], "surface Zn": [2.3]}, "hydrogen_bonds": ["accepted from O, 2.18 Å from the H"], "height_over_the_clean_face's_outermost_heavy_atom_ang": 1.0, "binding_energy_eV": {"r²SCAN": 165.03, "HSE06": 165.01, "PBEsol": 165.15}, "shifts": [{"from": "free EtSH's S bonded to H and C", "eV": {"r²SCAN": -4.15, "HSE06": -4.18, "PBEsol": -4.07}, "initial-state_part_in_r²SCAN_eV": -1.99, "final-state_part_in_r²SCAN_eV": -2.16}], "in_r²SCAN": {"bader_charge_without_and_with_the_hole_e": [-0.56, -0.3], "species'_gain_of_bader_electrons_with_the_hole": 0.32, "correction_for_the_hole's_images_already_included_eV": 3.16}}, {"line": "C 1s", "atom": "C2", "which_is": "C in C2H5S, bonded to 2 H, C and S", "atoms_like_it_with_itself": 1, "bond_lengths_ang": {"H": [1.09, 1.09], "C": [1.52], "S": [1.83]}, "height_over_the_clean_face's_outermost_heavy_atom_ang": 2.2, "binding_energy_eV": {"r²SCAN": 288.88, "HSE06": 288.9, "PBEsol": 288.87}, "shifts": [{"from": "free EtSH's C bonded to 2 H, C and S", "eV": {"r²SCAN": -2.66, "HSE06": -2.65, "PBEsol": -2.71}, "initial-state_part_in_r²SCAN_eV": -1.19, "final-state_part_in_r²SCAN_eV": -1.47}], "in_r²SCAN": {"bader_charge_without_and_with_the_hole_e": [-0.05, -1.07], "species'_gain_of_bader_electrons_with_the_hole": 0.2, "correction_for_the_hole's_images_already_included_eV": 3.34}}, {"line": "C 1s", "atom": "C3", "which_is": "C in C2H5S, bonded to 3 H and C", "atoms_like_it_with_itself": 1, "bond_lengths_ang": {"H": [1.09, 1.09, 1.1], "C": [1.52]}, "height_over_the_clean_face's_outermost_heavy_atom_ang": 1.8, "binding_energy_eV": {"r²SCAN": 288.55, "HSE06": 288.59, "PBEsol": 288.5}, "shifts": [{"from": "free EtSH's C bonded to 3 H and C", "eV": {"r²SCAN": -2.35, "HSE06": -2.32, "PBEsol": -2.42}, "initial-state_part_in_r²SCAN_eV": -0.89, "final-state_part_in_r²SCAN_eV": -1.46}], "in_r²SCAN": {"bader_charge_without_and_with_the_hole_e": [0.05, -1.1], "species'_gain_of_bader_electrons_with_the_hole": 0.15, "correction_for_the_hole's_images_already_included_eV": 3.29}}, {"line": "Zn 2p3/2", "atom": "Zn4", "which_is": "surface Zn bonded to 3 O, and to S of the species", "atoms_like_it_with_itself": 1, "bond_lengths_ang": {"O": [2.01, 2.01, 2.03], "species S": [2.3]}, "height_over_the_clean_face's_outermost_heavy_atom_ang": -1.1, "binding_energy_eV": {"r²SCAN": 1024.48, "HSE06": 1024.52, "PBEsol": 1024.44}, "shifts": [{"from": "the substrate's own line", "eV": {"r²SCAN": 0.41, "HSE06": 0.46, "PBEsol": 0.35}, "initial-state_part_in_r²SCAN_eV": 0.53, "final-state_part_in_r²SCAN_eV": -0.12}], "in_r²SCAN": {"bader_charge_without_and_with_the_hole_e": [1.18, 1.72], "correction_for_the_hole's_images_already_included_eV": 2.93}}, {"line": "O 1s", "atom": "O5", "which_is": "surface O bonded to 2 H and Zn", "atoms_like_it_with_itself": 1, "bond_lengths_ang": {"H": [0.99, 1.0], "Zn": [2.05]}, "hydrogen_bonds": ["donated to O, 1.67 Å from the H", "donated to S, 2.18 Å from the H"], "height_over_the_clean_face's_outermost_heavy_atom_ang": 0.6, "binding_energy_eV": {"r²SCAN": 535.9, "HSE06": 535.89, "PBEsol": 535.83}, "shifts": [{"from": "the substrate's own line", "eV": {"r²SCAN": 2.62, "HSE06": 2.78, "PBEsol": 2.3}, "initial-state_part_in_r²SCAN_eV": 1.05, "final-state_part_in_r²SCAN_eV": 1.57}], "in_r²SCAN": {"bader_charge_without_and_with_the_hole_e": [-1.34, -0.87], "correction_for_the_hole's_images_already_included_eV": 3.06}}, {"line": "O 1s", "atom": "O6", "which_is": "surface O bonded to H and 2 Zn", "atoms_like_it_with_itself": 1, "bond_lengths_ang": {"H": [0.96], "Zn": [2.1, 2.1]}, "hydrogen_bonds": ["accepted from O, 1.67 Å from the H"], "height_over_the_clean_face's_outermost_heavy_atom_ang": 0.2, "binding_energy_eV": {"r²SCAN": 534.8, "HSE06": 534.74, "PBEsol": 534.86}, "shifts": [{"from": "the substrate's own line", "eV": {"r²SCAN": 1.52, "HSE06": 1.63, "PBEsol": 1.33}, "initial-state_part_in_r²SCAN_eV": 0.45, "final-state_part_in_r²SCAN_eV": 1.07}], "in_r²SCAN": {"bader_charge_without_and_with_the_hole_e": [-1.28, -0.82], "correction_for_the_hole's_images_already_included_eV": 2.98}}, {"line": "Zn 2p3/2", "atom": "Zn7", "which_is": "surface Zn bonded to 5 O", "atoms_like_it_with_itself": 2, "bond_lengths_ang": {"O": [1.99, 2.01, 2.03, 2.16, 2.18]}, "height_over_the_clean_face's_outermost_heavy_atom_ang": -1.2, "binding_energy_eV": {"r²SCAN": 1024.26, "HSE06": 1024.3, "PBEsol": 1024.21}, "shifts": [{"from": "the substrate's own line", "eV": {"r²SCAN": 0.19, "HSE06": 0.23, "PBEsol": 0.12}, "initial-state_part_in_r²SCAN_eV": -0.17, "final-state_part_in_r²SCAN_eV": 0.36}], "in_r²SCAN": {"bader_charge_without_and_with_the_hole_e": [1.33, 1.91], "range_of_the_like_atoms'_initial-state_shifts_from_this_one_eV": [0.0, 0.11], "correction_for_the_hole's_images_already_included_eV": 2.86}}], "agreement_of_the_functionals": {"shifts_whose_sign_they_agree_on": 7, "shifts_whose_sign_they_disagree_on": 0, "their_mean_span": "0.18 eV, or 9% of the shifts' mean size"}, "clean_face's_top_atoms'_binding_energies_in_r²SCAN_eV": ["O bonded to H and 3 Zn, 0.0 Å deep: 534.63", "Zn bonded to 5 O, 1.1 Å deep: 1024.53", "Zn bonded to 4 O, 1.4 Å deep: 1024.38", "O bonded to 4 Zn, 1.7 Å deep: 533.29", "O bonded to 4 Zn, 2.1 Å deep: 533.06"], "structure": {"about": "In Å, with z along the outward normal. The atoms with lines are numbered, and the rest of the species and the slab's nearest atoms follow.", "cell_ang": [[11.174, 0.0, 0.0], [-5.587, 9.677, 0.0], [0.0, 0.0, 24.0]], "atoms": ["S1 0.00 0.00 0.00", "C2 1.30 -0.62 1.12", "C3 2.68 -0.10 0.78", "Zn4 0.64 -0.47 -2.16", "O5 -1.99 -2.40 -0.43", "O6 -6.27 5.02 -0.87", "Zn7 -2.08 4.08 -2.21", "H 3.43 -0.43 1.51", "H 3.00 -0.46 -0.20", "H 2.69 1.00 0.75", "H 1.30 -1.71 1.11", "H 1.02 -0.31 2.13", "H -5.95 4.40 -0.21", "H -1.38 -1.69 -0.12", "H -1.47 -3.26 -0.40", "O -1.12 2.59 -3.12", "O 1.55 -2.17 -2.73", "O -1.34 5.76 -3.03", "O -1.22 -0.48 -2.92", "O 1.66 1.17 -2.78", "O -4.00 4.23 -2.86", "Zn -2.22 -2.09 -2.45", "Zn -5.02 5.81 -2.37", "Zn -7.55 4.43 -2.42", "O -2.97 2.49 -1.05", "O -0.25 4.19 -1.04", "H 5.10 0.99 -0.11", "O -1.21 -3.59 -3.16", "H -0.61 7.50 -0.09", "Zn 3.59 1.14 -2.40", "O 5.19 1.06 -1.06", "H -2.80 2.33 -0.12", "H -0.22 4.07 -0.09", "O -0.52 7.48 -1.05", "Zn -2.09 7.44 -2.40", "Zn -2.21 1.13 -2.41"]}, "run_times": ["the ground state of a slab in VASP, in PBEsol and then r²SCAN and then HSE06, with its answer to a field (123 atoms): 1,699 s on 16 vCPUs (AMD EPYC).", "a core hole of a slab in VASP, in PBEsol and then r²SCAN and then HSE06, 7 runs (123 atoms): 1,169 to 1,734 s each on 16 vCPUs (AMD EPYC, Intel Xeon)."]}